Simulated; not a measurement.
{"formula": "Mg2Si", "space_group": "Fm-3m", "property": "refractive index and optical absorption", "method": {"name": "r²SCAN by independent particles, moved to HSE06's gap, without excitons, local fields, phonons or spin–orbit coupling", "program": "dft", "known_error": "In our tests on 54 crystals with direct gaps over 1.2 eV, it missed the refractive index measured below the gap by 3% on average, while Abbe numbers were about a quarter too high, and absorption near the edge was often only half the measured."}, "caution": "Some of these results are doubtful; see the notes after them.", "structure": {"cell": {"a": 6.338}, "sites": [["Mg", "8c", 0.25, 0.25, 0.25], ["Si", "4a", 0, 0, 0]], "relaxed_in": "r²SCAN", "starting_structure": "a measured one from the Crystallography Open Database"}, "values": {"refractive_index_at_long_wavelengths": 3.63, "electronic_permittivity": 13.2, "refractive_index_at_589_nm": 4.72, "abbe_number": null, "onset_of_direct_absorption_at_1_per_μm_eV": 2.54, "onset_above_band_gap_eV": 1.98, "onset_of_direct_absorption_at_10_per_μm_eV": 2.57, "direct_absorption_at_589_nm_per_μm": 0, "efficiency_of_an_ideal_solar_cell_0.5_μm_thick_by_direct_absorption_percent": 1.2}, "measured": ["The measured electronic permittivity is 13.3, at 300 K (quoted from Madelung, Semiconductors: Data Handbook, 2004).", "Measured: electronic permittivity 13.3.", "Measured: refractive index 4 (at 550 nm, approximate value).", "Measured: refractive index 3.65."], "ground_state": {"method": "r²SCAN", "program": "dft", "energy_above_hull_meV_per_atom": 0, "magnetic_order": "none"}, "notes_on_the_results": {"notes": ["Every transition is moved up by 0.06 eV, which makes the least direct gap 2.54 eV, as in HSE06. The band gap in HSE06 is 0.56 eV, and without phonons nothing is absorbed between the two.", "The transition across r²SCAN's least direct gap, at X, is allowed: its Kane energy 2|p|²/m is 7.0 eV, as a mean over polarisations. That is summed over the 2 transitions within about 0.03 eV of the lowest.", "Up to 10 eV, the mean ε₂, smoothed, has a peak of 61 at 3.1 eV.", "The index rises by 2.2274 from 656 to 486 nm, for an Abbe number of 1.7, which doesn't count, since the crystal absorbs at or near those wavelengths.", "Sunlight (AM1.5G) offers 64.2 mA/cm² above the band gap of 0.56 eV, of which a film 500 nm thick on a mirror, with no reflection at its front, absorbs 5.7. With only the radiative loss of a perfect absorber with that gap, a film's efficiency would be 1.2%. That counts only direct absorption. With so indirect a gap a real film also absorbs with a phonon's help, as silicon does, and could be far more efficient.", "The onsets share the error of HSE06's gap. In our tests on 27 semiconductors to which it gave under 1 eV, HSE06 missed the measured gap by 0.2 eV on average.", "The remaining notes are on the crystal's structure and ground state.", "In r²SCAN, a gap as narrow as this crystal's is often half the real one, or less."]}, "run_times": {"this_property": ["HSE06 single point with band energies (3 atoms, 6×6×6 k-mesh, bands at 1 k-point): 5 s on 16 vCPUs (Intel Xeon).", "r²SCAN single point with independent-particle optics, 2 runs (3 atoms, 8×8×8 k-mesh): 2 s (1 k-point for the optics, 6 empty bands) and 5 s (13 empty bands) on 4 vCPUs (Intel Xeon).", "Together these used 1.8 vCPU-minutes."]}}